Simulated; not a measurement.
{"formula": "As2TeSe2", "space_group": "C2/m", "property": "point defect", "of": {"defect": "Se on As's site", "site": ["As", "4i", 0.1178, 0, 0.4333]}, "method": {"name": "r²SCAN+rVV10 supercell at one k-point, searched from several starting structures in PBEsol, corrected for its size, and set against HSE06's band edges", "program": "VASP 6.6.1, with our DFT code for the band edges and the permittivity, and pydefect 0.10.1 for the correction", "known_error": "This sort of defect wasn't checked systematically, but donors' levels deeper than 0.1 eV were 0.4 eV from measured ones on average, and anion vacancies' 0.6 eV; formation energies were 0.5 eV off for Schottky and Frenkel pairs, nearly all in halides, and a like calculation of neutral oxygen vacancies was 0.8 eV off."}, "notes": ["Charges from +1 to −1 were calculated, in a supercell of 50 atoms whose images lie 9.5 Å apart. There, at one mean-value k-point, away from Γ, VASP relaxed 13 defect structures with PBEsol, and then, with r²SCAN+rVV10, the best at each charge that the defect held. A relaxation stops, often at its first step in the second functional, once it is predicted to gain under 4 meV more in the first or 8 meV in the second, and that gain is counted. One that runs out of steps may have up to 50 meV left. The size correction (after Kumagai and Oba) uses a static permittivity of 16 to 173 by axis. Of two sites it is on the one that is lowest at a charge of +1, by 0.28 eV in PBEsol. Its other charges were started only there, and on another site its levels may differ.", "Only the nearest neighbours are listed, so longer bonds may be left out.", "The remaining notes are on the crystal's structure and ground state.", "Without spin–orbit coupling, a narrow gap in r²SCAN+rVV10 of a compound of Sb, Te, Hg or Tl can be too wide as well as too narrow."], "caution": "Some of these results are doubtful; see the notes after them.", "structure": {"cell": {"a": 14.327, "b": 3.842, "c": 9.507, "beta": 94.86}, "sites": [["As", "4i", 0.1178, 0, 0.4333], ["As", "4i", 0.2952, 0, 0.8632], ["Te", "4i", 0.4738, 0, 0.7213], ["Se", "4i", 0.1373, 0, 0.9653], ["Se", "4i", 0.2662, 0, 0.3298]], "relaxed_in": "r²SCAN+rVV10", "starting_structure": "a calculated one, made by putting other elements into a structure from the Materials Project or the Crystallography Open Database and relaxing it with the learned potential PET-OMat"}, "values": {"stable_charges": null, "transition_levels": null, "formation_energy_with_fermi_level_at_valence_band_top_eV": null, "formation_energy_with_fermi_level_in_mid_gap_eV": null}, "ground_state": {"method": "r²SCAN+rVV10", "program": "our DFT code", "energy_above_hull_meV_per_atom": 2, "magnetic_order": "none"}, "notes_on_the_results": {"notes": ["The band edges are HSE06's, by our DFT code, 1.0 eV apart. Aligned by the mean electrostatic potential, HSE06's valence-band top lies 0.13 eV below r²SCAN+rVV10's, and its conduction-band bottom 0.15 eV above r²SCAN+rVV10's, whose gap is 0.71 eV with the supercell's settings. These values leave out spin–orbit coupling, which narrows the ground state's gap by 0.06 eV. Unless it is said below, a deep level stays put while those edges move, so its depth changes by that edge's shift.", "The defect's levels aren't settled, since at a charge of +1 and 0 the whole cell rearranged. Started from the same rearrangement, the perfect supercell falls by 0.11 eV in PBEsol, so at the search's rough settings the crystal itself isn't stable.", "The study goes on without counting those runs of the defect, so none of the numbers below is settled. As the Fermi level rises through the gap, the defect's charge goes from +1 to −1. (+1/−1) lies 0.60 eV above the valence-band top and 0.39 eV below the conduction-band bottom. It takes more than one electron at once (negative U), and there the charge 0 lies 0.30 eV higher.", "At a charge of +1, it has 1 Se at 2.32 Å and 2 Te at 2.77 Å, where As had 1 Se at 2.42 Å and 2 Te at 2.69 Å, and lies 0.3 Å off the site, and one Se and one Te have formed a bond of 3.03 Å. At a charge of −1, it has 2 Te at 2.59 Å and 1 As at 2.86 Å, where As had 1 Se at 2.42 Å and 2 Te at 2.69 Å (of which 1 Se is now 3.46 Å away), and lies 0.9 Å off the site.", "Formation energy, not settled: 0.75 eV with the Fermi level in mid-gap (0.25 eV at the valence-band top and 0.46 eV at the conduction-band bottom), under the conditions of growth that favour the defect most, with chemical potentials, counted from the elements at 0 K, of −0.22 eV for Se and −0.02 eV for As, in equilibrium with elemental Te, solid As₂Se₃ from the Materials Project and solid As₂Te₃ from the Materials Project. Under the conditions that favour it least, it costs 0.03 eV more. These energies put the crystal 2 meV per atom above its competing phases of other formulas, which is within the functional's error, so it is taken as level with them, which narrows the chemical potentials' range or fixes them.", "At a charge of 0 the defect can capture an electron from the conduction-band bottom, which frees 0.70 eV. Its luminescence isn't settled, since its levels aren't, so these numbers are only for information. The atoms then move, by 5.4 amu^½ Å in mass-weighted distance, and give 0.33 eV to phonons, so the emission peaks at 0.37 eV. Of that relaxation, 0.06 eV is the correction for the cell's size, mostly for the ions' polarisation beyond it. The motion and its forces are only those within the cell. By the forces that set off that motion, the phonons' mean energy is 15 meV, and so the Huang–Rhys factor is 21. That makes the band 0.17 eV wide at half its height in the cold, and 0.31 eV at 300 K. The two states' parabolas cross 0.10 eV up, which is the classical barrier to capture without light. Any error in HSE06's gap passes into these energies. This capture is at the level (0/−1), 0.30 eV above the valence-band top and 0.70 eV below the conduction-band bottom. That isn't among the levels above, since the state at a charge of 0 misses being stable by 0.30 eV where it comes nearest. In that state, with one unpaired electron and 55% of the atoms' spin on two Se, it has 2 Te at 2.60 Å, 1 As at 3.09 Å and 1 Se at 3.15 Å, where As had 1 Se at 2.42 Å and 2 Te at 2.69 Å, and lies 0.6 Å off the site.", "At a charge of +1, 0 and −1 at least one starting structure didn't settle, or rearranged the whole cell, and is left out.", "These further numbers aren't settled. Another state at a charge of +1 isn't counted, since the whole cell rearranged. If it is counted, then by r²SCAN+rVV10's own states, at +1, 0 and −1, (+1/−1) lies 0.39 eV below the conduction-band bottom. A rearranged cell's energy may include the 0.11 eV that the perfect supercell gains too. The formation energy in mid-gap is then 0.74 eV, under the conditions of growth that favour the defect most."]}, "run_times": {"this_property": ["Our DFT code, r²SCAN single point, 2 runs (10 atoms): 8 s (40 k-points) and 13 s (144 k-points) on 4 vCPUs (AMD EPYC).", "Our DFT code, r²SCAN single point with band energies (10 atoms, 108 k-points, bands at 158 k-points): 12 s on 16 vCPUs (AMD EPYC).", "Our DFT code, r²SCAN single point with band energies, 4 runs (10 atoms): from 11 s (108 k-points, bands at 11 k-points) to 17 s (80 k-points, bands at 4 k-points) on 4 vCPUs (AMD EPYC), summing to 56 s.", "Our DFT code, HSE06 single point with band energies (10 atoms, 60 k-points, bands at 8 k-points): 3.5 min on 16 vCPUs (AMD EPYC).", "Our DFT code, r²SCAN DFPT Γ-point phonons, permittivity and Born charges with their ground state (10 atoms, 108 k-points, further k-points of its own for the field's response): 2.0 min on 16 vCPUs (AMD EPYC).", "Our DFT code, r²SCAN DFPT Γ-point phonons with their ground state (10 atoms, 432 k-points): 2.4 min on 16 vCPUs (AMD EPYC).", "pydefect, finite-size charge corrections, 15 runs: 2 to 4 s each on 4 vCPUs (Intel Xeon), summing to 44 s.", "Its runs, timed or not, include those on the perfect crystal, and any on an element, but not those behind its hull of competing phases."]}}